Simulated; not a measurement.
{"formula": "Na3Pb2NpSe6", "space_group": "C2/m", "property": "magnetic ground state among collinear orders", "method": {"name": "r²SCAN+rVV10", "program": "dft", "known_error": "On compounds of Ce, Yb and the actinides in our tests, it told rightly whether a magnet has a net moment or is an antiferromagnet in 29 of 41, and gave moments to 30 of 43 that have no magnetic order."}, "notes": ["The moments are spins alone, and a site's is that within a sphere whose radius is about 0.4 of its atom's shortest bond.", "A label such as Se1 counts that element's sites, in the structure's order.", "The values with spin–orbit coupling rest on a further run, with no atom moved and the spins started along c. All the others leave it out. A small change in an actinide's spin doesn't show that the coupling matters little.", "A partly filled 5f shell has several states in r²SCAN, and a calculation can end in one that is up to 0.1 eV per atom above the lowest, with another gap and another ranking of the magnetic orders.", "The moments on neptunium are the spins alone, without the orbital moment, which opposes the spin and is usually as large or larger. The real moments on neptunium, and their order, may be quite different, or they may vanish.", "r²SCAN+rVV10 can give a metal moments that are too large, or that the real one lacks, and can choose the wrong order."], "caution": "Some of these results are doubtful; see the notes after them.", "values": {"magnetic_order": "ferromagnetic", "kind_of_order_is_decided_in_this_method": false, "net_moment_μB_per_formula_unit": 2.43, "magnetisation_T": 0.089, "site_moments_μB": {"Np": 2.97, "Se1": -0.09, "Se2": -0.09}, "spin_polarisation_at_fermi_level_percent": -15, "with_spin_orbit": {"sizes_of_spin_moments_μB": {"Np": 2.8}, "net_spin_moment_μB_per_formula_unit": 2.58}, "without_it_on_the_same_k_points": {"sizes_of_spin_moments_μB": {"Np": 2.99}, "net_spin_moment_μB_per_formula_unit": 2.73}, "list_of_orders": [{"order": "spins opposed in all of the Np–Np pairs at 7.26 Å and 2/3 at 7.33 Å", "energy_meV_per_magnetic_atom": -221}, {"order": "spins opposed in all of the Np–Np pairs at 7.26 Å and none at 7.33 Å", "energy_meV_per_magnetic_atom": -59}, {"order": "parallel spins", "energy_meV_per_magnetic_atom": 0}, {"order": "spins opposed in none of the Np–Np pairs at 7.26 Å and 2/3 at 7.33 Å", "energy_meV_per_magnetic_atom": 1.3}]}, "structure": {"cell": {"a": 7.336, "b": 12.675, "c": 7.264, "beta": 109.79}, "sites": [["Na", "2a", 0, 0, 0], ["Na", "4g", 0, 0.3254, 0], ["Pb", "4h", 0, 0.1653, 0.5], ["Np", "2d", 0, 0.5, 0.5], ["Se", "4i", 0.2679, 0, 0.7395], ["Se", "8j", 0.2368, 0.3428, 0.7401]], "relaxed_in": "r²SCAN+rVV10", "starting_structure": "a calculated one from the Alexandria database"}, "ground_state": {"method": "r²SCAN+rVV10", "program": "dft", "energy_above_hull_meV_per_atom": 15}, "notes_on_the_results": {"notes": ["By their coarse meshes of k-points, the list's energies can be several meV off.", "The polarisation is averaged over about 0.1 eV, and is negative since it favours the minority spin.", "The magnetic order is undecided, since the states that were compared may fill their orbitals differently. The values are for the one that ends lowest.", "This is the lowest state found from seven collinear starts. The list's distances and energies, per Np, are from rougher runs with fewer k-points, on the structure relaxed from parallel spins. With the two compared states relaxed and with the full k-points, the best other state lies 5.5 meV per Np higher. The list leaves out further states, from +1.8 up.", "The rougher runs and the final ones disagree by far more than their k-points explain, so they probably reached different fillings of the orbitals. So the differences from parallel spins in the list aren't couplings of the spins, and the order is in doubt.", "The ground state's Fermi level lies about 0.4 eV below a gap of about 0.7 eV, with 1 hole between them for every 12 atoms. It isn't a half-metal: the minority spin has a gap of 1.60 eV, but the Fermi level lies 0.19 eV below it. r²SCAN puts the filled 5f levels of neptunium too high and the empty ones too low, which can close a gap, and then makes its magnetic order and spin polarisation unreliable."]}}